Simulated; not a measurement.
{"fragment": "NH3", "formula": "H3N", "face": "Ru(10-15)", "about": "Part of a network of reactions for the thermal atomic layer deposition of Ru on itself. The slab was cut from the crystal at rev-vdW-DF2's lattice (a = 2.711, c = 4.276 Å), and is 7.2 Å thick, with its lowest 50% of atoms held. It has narrow (0001) terraces, between steps of both close-packed sorts. In rev-vdW-DF2's tests of this slab with Cl, CO and an adatom, a finer k-mesh than the energies' moved an energy of adsorption by up to 0.01 eV (0.6%), a wider cell (where the site was the same) by 0.01 eV (0.6%), and more held layers by 0.13 eV (7.0%), where the percentages are of those energies' mean size.", "method": "Plane-wave PAW DFT. rev-vdW-DF2 made the structures and vibrations, from starts that learned potentials proposed, and r²SCAN+rVV10, optB88-vdW and RPBE are single points on those structures. optB88-vdW is close kin to rev-vdW-DF2, so their agreement shows little, and RPBE has no dispersion, so it binds large fragments too weakly. A star marks what is adsorbed. Each fragment is alone in its cell on a clean face, where a film that grows is crowded and rough. Energies are electronic, with no zero-point energy unless they say so. The slab is Ru80, with its lowest 40 atoms held, in a cell of 1.35 nm² by 22.5 Å, with a dipole correction. Its k-mesh is 2×2 shifted for structures and 3×3 for energies, which are extrapolated from a Gaussian smearing of 0.2 eV. Each energy had a search for lower electronic states. rev-vdW-DF2's also tested for a magnet, and the other methods have spin only where it found one. Free molecules and solids were relaxed in rev-vdW-DF2 too, in cells and meshes of their own, and each method has one cutoff for them and the slab. Atoms count as bonded within 1.22 times the sum of their covalent radii plus 0.1 Å, and hollows of different stacking aren't told apart. Wavenumbers are with the slab held still, so by the reduced mass the stretch of a bond to one of its atoms is too low, by up to about half where that atom is much the lighter.", "search": "The learned potential PET-MAD relaxed 32 starts, which were made by docking it at random sites. It then tried 16 changes to the lowest. Another learned potential relaxed 96 more starts. DFT relaxed 4 of the proposed structures.", "known_errors": ["Against 9 binding energies of H, O and small molecules on Ru, Rh and Ir, derived from measurements, the mean absolute error was 0.33 eV (29% of the mean size) in rev-vdW-DF2, 0.49 (43%) in r²SCAN+rVV10, 0.33 (29%) in optB88-vdW and 0.29 (25%) in RPBE. In rev-vdW-DF2, all of them were too strong. RPBE's error is mostly that of NH₃ and two alkanes, which it binds too weakly or not at all. In rev-vdW-DF2, 7 differences between them of over 0.2 eV (0.61 on average) were 25% off, and 100% had the right sign. So rev-vdW-DF2 missed our pass mark (0.2 eV and 25%, with differences under 50% off and 85% right in sign). Trends between faces are barely tested. No measured case had a halogen, a precursor or a large ligand, or was on Mo or a compound.", "A random 75 early fragments were searched again, about three times as hard and from another seed. In rev-vdW-DF2 that found a state over 0.1 eV lower (3% of a mean formation energy) in 6 of them, by at most 0.8 eV. The larger ones among them had had about 50 to 65 starts on PET-MAD, where later ones have 112."], "adsorption_energy_eV": {"reaction": "NH3(g) → NH3*", "rev-vdW-DF2": -1.35, "r²SCAN+rVV10": -1.48, "optB88-vdW": -1.33, "RPBE": -0.85, "range": "0.63 eV, 50% of their mean size (0.15 eV without RPBE)", "signs": "agree"}, "desorption": {"about": "Whole, by detailed balance with an ideal gas, assuming that every collision sticks with no barrier, on 15 sites a nm². It may react sooner. The adsorbate's atoms vibrate harmonically on a rigid slab, with imaginary modes and those under 50 cm⁻¹ raised to that, which understates the entropy of what is loosely bound.", "°C": [200, 300, 400], "rev-vdW-DF2_zero_point_change_on_adsorbing_eV": 0.1, "free_energy_of_adsorption_at_10_Pa_eV": {"rev-vdW-DF2": [-0.24, -0.03, 0.18], "r²SCAN+rVV10": [-0.37, -0.16, 0.05], "optB88-vdW": [-0.23, -0.01, 0.2], "RPBE": [0.26, 0.47, 0.68]}, "log10_rate_constant_per_s": {"rev-vdW-DF2": [1.7, 4.0, 5.6], "r²SCAN+rVV10": [0.3, 2.8, 4.6], "optB88-vdW": [1.9, 4.1, 5.7], "RPBE": [7.1, 8.4, 9.3], "range": [6.8, 5.6, 4.7], "range_without_RPBE": [1.6, 1.3, 1.1]}}, "in_rev-vdW-DF2": {"bonded": "N to 1 Ru", "bonds_to_the_slab_Å": {"N1–Ru(s)": [2.18]}, "own_bonds_Å": {"N1–H2": 1.03, "N1–H3": 1.03, "N1–H4": 1.02}, "bader_charge_e": 0.14, "bader_charges_e": {"N1": -1.03, "H2": 0.39, "H3": 0.39, "H4": 0.39}, "work_function_eV": {"clean": 4.87, "with_it": 4.26}, "d_band_centre_of_the_bonded_atoms_when_clean_eV": -1.32, "largest_move_of_a_slab_atom_Å": 0.04, "wavenumbers_cm-1": "65 76 98 347 570 586 1155 1568 1580 3305 3399 3440", "poses_and_their_eV_above_it_on_the_structures_mesh": [["N to 1 Ru", 0.0], ["N to 1 Ru", 0.14]], "structure_Å": "N1 0.00 0.00 1.78; H2 -0.61 -0.83 1.73; H3 -0.61 0.82 1.87; H4 0.60 -0.07 2.61; Ru(s) 1.09 0.13 -0.10"}, "run_times": ["a search for a fragment's poses with the learned potential PET-MAD (84 atoms): 68 s on 16 vCPUs (AMD EPYC).", "relaxations with a learned potential, and not DFT (84 atoms): 11 s on one shared H100.", "rev-vdW-DF2 relaxation of a slab, 5 runs (80 to 84 atoms): 45 to 607 s each on 16 vCPUs (AMD EPYC, Intel Xeon).", "rev-vdW-DF2 single point on a slab, with a search for lower electronic states, 3 runs (80 to 84 atoms): 29 to 449 s each on 16 vCPUs (AMD EPYC).", "r²SCAN+rVV10 single point on a slab, with a search for lower electronic states, 2 runs (80 to 84 atoms): 156 to 216 s each on 16 vCPUs (AMD EPYC, Intel Xeon).", "optB88-vdW single point on a slab, with a search for lower electronic states, 2 runs (80 to 84 atoms): 54 to 75 s each on 16 vCPUs (AMD EPYC).", "RPBE single point on a slab, with a search for lower electronic states, 2 runs (80 to 84 atoms): 37 to 61 s each on 16 vCPUs (AMD EPYC).", "rev-vdW-DF2 force constants of an adsorbate by finite differences in the DFT code (84 atoms): 722 s on 16 vCPUs (Intel Xeon)."]}